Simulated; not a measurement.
{"fragment": "Cl", "formula": "Cl", "covered_by": "Pt*, 28 in the cell, or 17.7 a nm²", "face": "PtSi(011)", "about": "Part of a network of reactions for the thermal atomic layer deposition of PtSi on itself. The slab was cut from the crystal at rev-vdW-DF2's lattice (a = 5.657, b = 3.626, c = 5.967 Å), and is 8.2 Å thick, with its lowest 50% of atoms held and Si outermost. In rev-vdW-DF2 it had the lowest surface energy of 37 endings of 9 low-index faces that aren't polar, each in its smallest cell, at chemical potentials midway between those of the film's equilibria with its two neighbouring solids. In rev-vdW-DF2's tests of this slab with Cl, CO and an adatom, a finer k-mesh than the energies' moved an energy of adsorption by up to 0.02 eV (1.4%), and more held layers by 0.11 eV (9.7%), where the percentages are of those energies' mean size.", "method": "Plane-wave PAW DFT in our DFT code. rev-vdW-DF2 made the structures and vibrations, from starts that learned potentials proposed, and r²SCAN+rVV10, optB88-vdW and RPBE are single points on those structures. optB88-vdW is close kin to rev-vdW-DF2, so their agreement shows little. RPBE has no dispersion, so it binds large fragments too weakly, to the slab and to each other. A star marks what is adsorbed. Energies are electronic, with no zero-point energy unless they say so. PET-MAD ran with D3 dispersion. The slab is Pt48Si48, with its lowest 48 atoms held, in a cell of 1.58 nm² by 25 Å, with a dipole correction. Its k-mesh is 2×2 shifted for structures and 2×2 shifted for energies, which are extrapolated from a Gaussian smearing of 0.2 eV. Each energy had a search for lower electronic states. rev-vdW-DF2's also tested for a magnet, and the other methods have spin only where it found one. In a bond or a structure the slab's atoms are marked (s) and the layer's (l), and z is from the slab's highest atom under the layer alone. Atoms count as bonded within 1.22 times the sum of their covalent radii plus 0.1 Å, and hollows of different stacking aren't told apart. Wavenumbers are with the slab held still, so by the reduced mass the stretch of a bond to one of its atoms is too low, by up to about half where that atom is much the lighter. The layer is held still too, so the stretch of a heavy atom's bond to one of its light atoms can be several times too low. The layer serves as the surface. Its atoms stay near their places in the lowest arrangement found in which all touch the slab, and none of the slab's moves by over about 1.8 Å. Each energy is taken against that layer alone. Whatever the equation names is added to the whole layer. Whether such a layer would form, or last at a process's temperature, isn't tested here.", "the_layer_alone_in_rev-vdW-DF2": {"copies_by_their_bonds": {"Pt to 1 Si": 14, "Pt to 1 Pt and 2 Si": 4, "Pt to 2 Pt and 1 Si": 4, "Pt to 1 Pt and 1 Si": 4, "Pt to 3 Pt and 2 Si": 2}, "contacts_of_bonding_length_between_copies": {"Pt–Pt": 84}, "it_rebuilds_the_face": "It moves atoms of the slab by up to about 1.1 Å."}, "known_errors": ["Against 9 binding energies of H, O and small molecules on Ru, Rh and Ir, derived from measurements, the mean absolute error was 0.33 eV (29% of the mean size) in rev-vdW-DF2, 0.49 (43%) in r²SCAN+rVV10, 0.33 (29%) in optB88-vdW and 0.29 (25%) in RPBE. In rev-vdW-DF2, all of them were too strong. RPBE's error is mostly that of NH₃ and two alkanes, which it binds too weakly or not at all. In rev-vdW-DF2, 7 differences between them of over 0.2 eV (0.61 on average) were 25% off, and 100% had the right sign. So rev-vdW-DF2 missed our pass mark (0.2 eV and 25%, with differences under 50% off and 85% right in sign). Trends between faces are barely tested. No measured case had a halogen, a precursor or a large ligand, or was on Mo or a compound.", "That check is of clean faces. Among spectators only two values were checked, water's binding among O on Ru and CO's barrier to burning among O on Rh (with 0.44 of a layer, against the measured 0.5), and the mean absolute error was 0.18 eV (20% of the mean size) in rev-vdW-DF2, 0.33 (37%) in r²SCAN+rVV10, 0.18 (21%) in optB88-vdW and 0.27 (30%) in RPBE. These are too few for a pass.", "A lower arrangement may exist. A fragment that is no step's reactant has seldom had such a start.", "Of 161 random states and tops on covered faces, a search twice as long from another seed found one lower by over 0.1 eV for 29 (18%), by 1.12 eV at most, and only a higher one for 25. It found one for 1 of the 2 that had none.", "In 14 random cases with no spin in the narrower cells, VASP's r²SCAN+rVV10 gave the saddles' heights over their two ends within 0.008 eV of this program's on average (1.0% of their mean size), and 0.04 eV at worst."], "search": "The learned potential PET-MAD relaxed 32 starts. Another learned potential relaxed the lowest again, with more starts. DFT relaxed 5 of the proposed structures.", "reaction": "Cl(g) → Cl*", "its_energy_eV": {"covered": {"rev-vdW-DF2": -3.07, "r²SCAN+rVV10": -3.2, "optB88-vdW": -3.05, "RPBE": -2.62, "range": "0.58 eV, 19% of their mean size (0.15 eV without RPBE)", "signs": "agree"}, "clean": {"rev-vdW-DF2": -3.82, "r²SCAN+rVV10": -4.0, "optB88-vdW": -3.79, "RPBE": -3.49}}, "rise_from_the_clean_face_eV": {"rev-vdW-DF2": 0.75, "r²SCAN+rVV10": 0.81, "optB88-vdW": 0.74, "RPBE": 0.86, "range": "0.12 eV, 15% of their mean size (0.07 eV without RPBE)", "signs": "agree"}, "in_rev-vdW-DF2": {"bonded": "Cl to 2 Pt", "bonded_on_the_clean_face": "Cl to 1 Si", "bonds_to_the_slab_Å": {"Cl1–Pt(l)": [2.35, 2.51]}, "bader_charge_e": -0.34, "work_function_eV": {"the_layer_alone": 5.58, "with_it": 5.7}, "wavenumbers_cm-1": "60 131 264", "structure_Å": "Cl1 0.00 0.00 3.92; Pt(l) -0.48 -1.60 2.04; Pt(l) 1.75 -0.03 2.34"}, "run_times": ["a search for a fragment's layers with the learned potential PET-MAD (128 atoms): 9,086 s on 16 vCPUs (AMD EPYC).", "anneals by molecular dynamics, and relaxations with a learned potential, and not DFT (124 atoms): 121 s on one shared H100.", "relaxations with a learned potential, and not DFT, 2 runs (124 to 125 atoms): 1 to 3 s each on one shared H100.", "rev-vdW-DF2 relaxation of a slab in our DFT code, 9 runs (124 to 125 atoms): 218 to 911 s each on 16 vCPUs (AMD EPYC, Intel Xeon).", "rev-vdW-DF2 single point on a slab in our DFT code, with a search for lower electronic states, 3 runs (124 to 125 atoms): 41 to 515 s each on 16 vCPUs (AMD EPYC).", "a search for a fragment's poses with the learned potential PET-MAD (125 atoms): 100 s on 16 vCPUs (Intel Xeon).", "r²SCAN+rVV10 single point on a slab in our DFT code, with a search for lower electronic states, 2 runs (124 to 125 atoms): 319 to 340 s each on 16 vCPUs (AMD EPYC, Intel Xeon).", "optB88-vdW single point on a slab in our DFT code, with a search for lower electronic states, 2 runs (124 to 125 atoms): 80 to 207 s each on 16 vCPUs (AMD EPYC, Intel Xeon).", "RPBE single point on a slab in our DFT code, with a search for lower electronic states, 2 runs (124 to 125 atoms): 56 to 65 s each on 16 vCPUs (AMD EPYC, Intel Xeon).", "rev-vdW-DF2 force constants of an adsorbate by finite differences in our DFT code (125 atoms): 212 s on 16 vCPUs (Intel Xeon)."]}